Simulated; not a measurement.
{"formula": "Tl3PS4", "space_group": "Pnma", "property": "orbital make-up of the electronic states", "method": {"name": "r²SCAN+rVV10, with Löwdin's projections of the states", "program": "our DFT code", "known_error": "In our tests on 61 crystals, our DFT code and VASP agreed within 0.05 eV on a centre and 1 point on a share nine times in ten, but another choice of orbitals often changes a share by 10 to 60% of itself, and typically moves a centre by 0.1 eV, or by 0.3 for an early metal's d and 0.7 for a metal's p."}, "notes": ["Our DFT code projects the states on free atoms' orbitals, made orthogonal by Löwdin's method, and our own script averages over energy, so counts and shares are approximate.", "A shell's centre is the mean energy of the middle 80% of its filled states, over all its element's atoms, and its marks are the means around their 10% and 90% points. Its count includes its share of the bonds, so a formally empty shell has one too.", "Energies are from the valence-band top, and states are counted down to −17 eV. A shell may have gaps between its marks, so its centre is a mean and needn't be a level. Weight in a distant band can pull a mark far out, and the centre too.", "The shares of the highest filled and the lowest empty state are means over any states that are degenerate with them. Those within 0.3 eV can differ, since a flatter band nearby can outweigh that state.", "The rest of the states lies in shells that aren't named, such as most elements' outer s, or in no orbital, as between the atoms.", "These states are calculated without spin–orbit coupling, which would split Tl 6p.", "The remaining notes are on the crystal's structure and ground state.", "The gap in r²SCAN+rVV10 is typically 20 to 30% too narrow, by our tests.", "With spin–orbit coupling a gap in r²SCAN+rVV10 is usually too narrow, so it needn't be nearer the real one than the gap without."], "caution": "The crystal's structure or ground state is in some doubt; see the notes after the results.", "values": {"filled_shells": {"Tl 6s": {"electrons_per_atom": 1.9, "centre_eV": -4.03, "lower_mark_eV": -5.9, "upper_mark_eV": -0.7}, "Tl 6p": {"electrons_per_atom": 0.9, "centre_eV": null, "lower_mark_eV": null, "upper_mark_eV": -1.0}, "P 3p": {"electrons_per_atom": 2.8, "centre_eV": null, "lower_mark_eV": null, "upper_mark_eV": -4.2}, "S 3p": {"electrons_per_atom": 4.5, "centre_eV": -2.4, "lower_mark_eV": -6.0, "upper_mark_eV": -0.6}}, "shares_within_0.3_eV_of_the_valence_band_top_percent": {"S 3p": 69, "Tl 6s": 25, "Tl 6p": 3, "P 3p": 1, "the rest": 2}, "shares_within_0.3_eV_of_the_conduction_band_bottom_percent": {"Tl 6p": 59, "S 3p": 16, "P 3p": 4, "Tl 6s": 2, "the rest": 19}, "shares_of_the_highest_filled_state_percent": {"S 3p": 68, "Tl 6s": 27, "Tl 6p": 2, "P 3p": 1, "the rest": 2}, "shares_of_the_lowest_empty_state_percent": {"Tl 6p": 50, "S 3p": 21, "Tl 6s": 3, "P 3p": 3, "the rest": 24}}, "structure": {"cell": {"a": 8.758, "b": 10.754, "c": 8.992}, "sites": [["Tl", "4c", 0.1172, 0.25, 0.1114], ["Tl", "8d", 0.0571, 0.5474, 0.3029], ["P", "4c", 0.2222, 0.25, 0.5284], ["S", "4c", 0.0068, 0.25, 0.4396], ["S", "4c", 0.2003, 0.25, 0.7576], ["S", "8d", 0.161, 0.5939, 0.9659]], "relaxed_in": "r²SCAN+rVV10", "starting_structure": "a measured one from the Crystallography Open Database"}, "ground_state": {"method": "r²SCAN+rVV10", "program": "our DFT code", "energy_above_hull_meV_per_atom": 0, "magnetic_order": "none"}, "notes_on_the_results": {"notes": ["Part of Tl 6p lies far down, among the s bands, which pull its lower mark down to −13.3 eV, and can pull its centre too, which comes out at −4.06 eV, so neither is given as a value.", "Part of P 3p lies far down, among the s bands, which pull its lower mark down to −12.9 eV, and can pull its centre too, which comes out at −7.72 eV, so neither is given as a value.", "The remaining notes are on the crystal's structure and ground state.", "The ground state's band edges weren't searched for again with spin–orbit coupling, so its gap with that may be too wide."]}, "run_times": {"this_property": ["Our DFT code, r²SCAN+rVV10 single point with density of states (32 atoms, 3×3×3 k-mesh, 294-point k-mesh for the density of states): 67 s on 16 vCPUs (AMD EPYC)."]}}